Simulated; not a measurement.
{"formula": "Mg2Pb", "space_group": "Fm-3m", "property": "a calculation that gave no result", "of": "the gap in a hybrid that is tuned to an exact condition in this crystal", "method": {"name": "an optimally tuned hybrid, starting from the crystal as relaxed in r²SCAN", "program": "Our DFT code; Quantum ESPRESSO 7.5 and the patched development version 8.0dev_s227 for the tuning; Wannier90 4.0.3", "in_general": "It is a PBE-based variant of Wing et al.'s hybrid (arXiv:2012.03278). Exact exchange has a share 1/ε∞ at long range. At short range it is tuned until removing an electron from a valence Wannier function costs its level's depth. Elements beyond Ni bring spin–orbit coupling. On 16 simple solids' measured cells, ours missed measured gaps by 0.13 eV on average, 0.4 at worst, allowing for omitted zero-point motion. Quantum ESPRESSO gives the energies, Wannier90 the function, pydefect the images' term and our DFT code the bands. Our own scripts find the share and the function's level and spread, and take spin–orbit coupling and off-mesh edges from a simpler hybrid."}, "notes": ["Its times may leave out other runs that it had begun."], "structure": {"cell": {"a": 6.828}, "sites": [["Mg", "8c", 0.25, 0.25, 0.25], ["Pb", "4a", 0, 0, 0]], "relaxed_in": "r²SCAN", "starting_structure": "a measured one from the Crystallography Open Database"}, "notes_on_the_results": {"notes": ["The hybrid fills other bands than r²SCAN, from which the Wannier function was made, so the tuning can't be done."]}, "run_times": {"this_calculation": ["Our DFT code, r²SCAN DFPT permittivity and Born charges with their ground state (3 atoms, 8×8×8 k-mesh, 10×10×10 non-uniform k-mesh for the field's response in a reduced basis): 1.8 min on 4 vCPUs (Intel Xeon)."]}}